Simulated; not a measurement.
{"material": "amorphous La₅₀Ti₅₀", "nominal_atomic_percent": {"La": 50.0, "Ti": 50.0}, "how_its_cells_were_made": "The learned potential PET-MAD-S 1.6 cooled 6 melts of about 100 atoms (starting temperature 1400 to 1500 K) at 11 to 12 K/ps, with its pressure corrected to DFT's, to 45% of their starting temperature, and then to 300 K in a few ps. VASP, in r²SCAN at one k-point, without spin, then relaxed each glass's atoms and volume at 0 K. So fast a quench leaves more disorder than a real glass has, and the composition may really crystallise or unmix.", "caution": "Some of these results are doubtful; see the notes after them.", "cell": "Number 3 of 6. One cell's values scatter about the glass's.", "atoms_in_the_cell": {"La": 50, "Ti": 50}, "structure": {"method": "A learned potential's quench, relaxed in r²SCAN by VASP.", "cubic_cell_side_angstrom": 13.952, "positions_angstrom": {"La": [[1.42, 6.24, 3.65], [4.57, 6.02, 4.85], [1.12, 3.74, 9.46], [10.16, 9.8, 4.19], [1.96, 12.45, 1.06], [5.86, 11.84, 2.0], [13.07, 4.87, 1.37], [2.24, 13.76, 4.96], [7.05, 12.34, 5.34], [12.51, 11.61, 1.1], [9.46, 5.23, 1.58], [13.12, 13.0, 4.25], [7.68, 1.66, 1.09], [12.66, 1.0, 0.49], [9.46, 12.63, 2.12], [0.99, 8.92, 0.48], [4.35, 4.29, 12.18], [11.25, 5.04, 9.29], [13.57, 3.45, 5.49], [8.07, 3.6, 8.91], [8.75, 1.44, 4.78], [5.43, 4.38, 1.92], [4.72, 8.16, 1.83], [10.22, 12.18, 6.27], [12.64, 9.5, 7.41], [13.77, 9.53, 4.43], [7.06, 1.14, 11.1], [11.88, 8.07, 1.69], [5.77, 1.32, 7.16], [7.65, 4.42, 12.75], [10.93, 3.85, 12.56], [3.16, 1.25, 10.72], [4.68, 4.07, 8.75], [9.34, 10.17, 8.58], [6.8, 9.05, 5.3], [11.33, 2.49, 3.16], [2.43, 6.09, 0.37], [11.26, 6.24, 4.6], [2.83, 3.26, 6.14], [13.73, 6.4, 7.49], [6.49, 6.68, 7.65], [4.2, 1.06, 0.1], [5.25, 1.36, 3.91], [9.7, 7.04, 7.35], [7.72, 4.79, 4.99], [1.17, 3.27, 13.19], [3.31, 10.43, 3.94], [7.79, 8.01, 2.29], [1.73, 2.42, 2.63], [13.45, 6.38, 12.02]], "Ti": [[11.8, 13.5, 8.73], [13.15, 1.91, 11.2], [6.31, 10.75, 8.4], [4.43, 12.15, 6.88], [4.2, 9.36, 7.22], [2.64, 12.16, 11.6], [0.86, 0.09, 12.55], [5.31, 12.41, 12.6], [2.48, 6.53, 10.64], [11.78, 1.0, 6.23], [1.8, 8.61, 8.65], [0.47, 13.75, 9.9], [3.16, 11.16, 9.08], [9.4, 9.54, 0.39], [2.93, 6.25, 7.79], [4.28, 8.04, 9.57], [7.77, 13.21, 8.53], [11.82, 10.99, 10.28], [0.11, 11.24, 12.44], [1.99, 10.72, 6.6], [9.02, 9.57, 11.76], [9.69, 13.03, 10.54], [0.58, 11.08, 9.84], [2.27, 8.09, 5.89], [10.95, 8.07, 10.35], [5.08, 10.19, 11.14], [11.69, 9.4, 12.62], [10.06, 7.17, 12.92], [10.23, 11.76, 12.9], [10.57, 3.51, 6.41], [9.81, 0.47, 12.92], [7.33, 11.8, 10.8], [6.74, 10.2, 13.43], [4.39, 7.73, 12.36], [13.52, 8.81, 10.4], [0.45, 1.06, 7.44], [5.17, 12.94, 9.58], [3.93, 10.27, 13.57], [7.75, 12.82, 13.42], [7.04, 8.59, 10.08], [10.43, 1.58, 10.44], [12.23, 2.28, 8.46], [2.63, 13.69, 8.06], [0.13, 12.45, 7.37], [9.71, 1.16, 7.83], [2.19, 9.26, 11.45], [6.0, 6.21, 10.6], [8.71, 6.52, 10.67], [7.27, 7.57, 12.83], [12.13, 13.37, 11.62]]}}, "density": {"method": "The volume that VASP's r²SCAN gave after the learned potential's quench.", "known_error": "Against 31 measured amorphous metals it was 3% high on average, and its root-mean-square error in a change was 9%.", "g_per_cm3": 5.71}, "resistivity": {"method": "Calculated by the Kubo–Greenwood formula, in r²SCAN without spin, by our plane-wave PAW DFT code, at 500 eV on a shifted 3×3×3 mesh. The formula's delta function is broadened to a half-width of 0.1 eV at 1/e of its height. The conductivity is averaged over the axes. The structure is VASP's relaxed one, with no thermal motion, so the temperature enters only by the Fermi function. Spin–orbit coupling, localisation beyond the cell, and a real sample's impurities, voids and surfaces are left out.", "known_error": "It narrowly missed our bar on 93 measured amorphous metals with under 40% of Mn, Fe and Co. It was about 10% low on average, and the root-mean-square error of the logarithm was 26% (32% among films), against 53% for one constant. By a split made afterwards, the 71 that are based on transition metals give 21% against 28%, with 83% of clearly different pairs in the right order, where our bar is 85%. All ten that measure over 300 µΩ cm came out at 0.4 to 0.7 of that. Only one of the 93 held nitrogen, and none was a boride or phosphide of an early transition metal.", "cautions": ["Some of these results are doubtful; see the notes after them."], "at_300_k_microohm_cm": 163.0, "at_other_broadenings_microohm_cm": {"0.05 eV": 170.0, "0.2 eV": 154.0, "0.4 eV": 146.0}, "notes_on_the_results": {"cautions": ["In this cell, the program found no broadening at which the conductivity is level at 300 K.", "Among the checked alloys that were calculated at 100 to 200 µΩ cm, one constant did as well as this method (22%), so a small difference from another such alloy may not be real."]}}, "density_of_states": {"method": "Our sums over the same levels, in r²SCAN without spin, by our plane-wave PAW DFT code, each broadened by exp(−x²/s²) with s = 0.15 eV, and counting both spins.", "known_error": "It wasn't checked against measurements. A measured Sommerfeld coefficient is larger than the bare one, by the electrons' coupling to vibrations and spins.", "at_the_fermi_level_per_ev_and_atom": 1.3}, "notes_on_the_results": {"caution": ["Some or all of this alloy's cells have partly unmixed, into domains about as wide as a cell. So the values can depend on the cell's size, and needn't be a uniform glass's."]}, "run_times": ["r²SCAN ground state and Kubo–Greenwood sums in our DFT code (100 atoms): 806 s on 16 vCPUs (AMD EPYC)."]}